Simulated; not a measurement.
{"subject": "A step of wet etching: the Si–N bond of Si(OH)₃–NH₂, attacked in water by HF, with 6 further water molecules", "context": "The cluster is a free molecule that stands for one site of silicon nitride, with no lattice to hold it. The etchant is met in dilute HF. Clusters and etchants are crossed systematically, so this needn't be a workable etch, and one step's rate isn't a film's etch rate.", "cluster_smiles": "O[Si:1](O)(O)[NH2:2]", "etchant_smiles": "[FH:3]", "numbered_atoms": "1 is the centre, 2 leaves it, and 3 or an atom like it attacks. Protons on N, O, S and halogens are free to move, so the names are of the starting forms.", "total_charge": 0, "method": {"search": "A learned potential (OrbMol-v2), with a correction for the solvent that we fitted to DFT, searched at random for the complexes, intermediates and saddles, with protons passing directly or by way of the other molecules. It kept only paths on which the named etchant breaks the named bond, though a water may bind the centre too, and which leave the cluster's other bonds whole. So an attack by another of the molecules, on another bond or on a capping group may be faster. Most of that search ran on a quicker network that we taught to copy the potential, which then refined the lowest. All structures are closed shells, so no path by way of radicals, or of the solid's own electrons and holes, was searched.", "structures_and_vibrations": "B3LYP-D4 in PySCF, in a C-PCM continuum of water with SMD's radii (but at least 2 Å for metals), then converged the lowest candidates, followed each saddle downhill to both its ends by relaxations in short steps, and gave the vibrations, by differences of its forces. Its basis is def2-SVP on H to F, and def2-TZVP on heavier atoms without the main groups' f functions, with diffuse functions on N, chalcogens and halogens. Every structure, vibration and energy here is from DFT or beyond. ", "energies": "Final energies are single points by PySCF, in the def2-TZVPD basis with density fitting, in SMD's continuum of water at 25 °C, with SMD18's radii for Br and I and at least 2 Å for each metal. Elements past Kr have def2's scalar-relativistic core potentials, and there is no other relativity, no spin–orbit coupling and no counterpoise correction. The second continuum is C-PCM, with 1.2 times the van der Waals radii (1.32 Å for H, and at least 2.4 Å for metals) and no surface tensions. The values in a vacuum are on the same structures. There most ions with two or more negative charges don't bind their last electrons, which only the basis holds in. CCSD(T) is a composite estimate of its basis limit in a vacuum, with ωB97M-V's solvation energy added: Hartree–Fock in quadruple zeta, MP2's correlation extrapolated from triple and quadruple zeta (both by PySCF), and Psi4's DLPNO-CCSD(T) less its local MP2 in triple zeta, with its normal cut-offs, but for a tight one on pairs and looser ones on triples. The bases are jun-cc-pV(n+d)Z for H, B to F and Al to Cl, cc-pwCVnZ for the d block, and aug-cc-pwCVnZ less its highest diffuse shell for the heavier p block, with core potentials from Cu on. The d block's outer cores and the heavier p block's d shells are correlated, and other cores are frozen. On 14 small reactions of ours, the local approximation was 0.014 eV (0.6% of their mean size) from canonical CCSD(T) on average, and at most 0.04 eV (3%), and bound every complex a little too weakly.", "charges_and_bond_orders": "Charges, Wiberg's bond orders (both in intrinsic atomic orbitals) and frontier levels are ωB97M-V's in SMD. Atoms are numbered by their lines in that point's own structure, and angles are in degrees.", "free_energies": "A free energy adds to each method's energy the zero-point and thermal terms of a rigid rotor and harmonic oscillator, with Grimme's free-rotor entropy for soft modes, at 1 mol/L. Each state is the lowest arrangement that was found for it, with no symmetry number or entropy of conformers, so values are for one bond. Changes of conformer and of hydrogen bonds, the moves of protons away from an intermediate's centre or within the reactants' and products' complexes, and a metal's uptake of water are all taken to be fast.", "barriers_and_rates": "The barrier is the largest rise in free energy along the path, from the separate reactants, their complex, or any intermediate that is reached before that rise's top. B3LYP-D4, with estimated thermal terms, judges which minima off the path are so reached. But where such a minimum seemed deep enough to raise the barrier, and its way in lay within about 30 kJ/mol of that top, ωB97M-V at 25 °C settles it for all methods. Every method's barrier is along the path that is lowest by ωB97M-V, which needn't be its own lowest. Rates are Eyring's, with no tunnelling or recrossing. The continuum is that of pure water at 25 °C at every temperature, which is a rough stand-in for a hot or concentrated bath, and its own entropy is counted in the energy. Bringing molecules together costs a gas's entropy here, so a barrier from the separate reactants probably grows too fast with temperature, by roughly 15 kJ/mol in 100 K, and these rates give no reliable activation energy."}, "known_errors": "These calculations missed their check against measurements, in every method. On 31 measured rates of molecules in water, ωB97M-V's barriers are 13 kJ/mol (17%) off on average, which is over a hundredfold in rate. It orders 49 of 53 clearly different pairs of molecules' rates rightly, but its differences are about as far off as the measured ones are large. Against 19 etch rates of Si, Ge and their compounds, each taken as one site's barrier, it's 27 kJ/mol (30%) off, and orders only 16 of 21 clear pairs rightly, so it doesn't predict selectivities. Its 22 activation energies are 30 kJ/mol (51%) too low on average. No molecule tested an oxidation, fluoride's attack on Si, or any bond of Si or Ge but Si–O, and nothing tested HfO₂, ZrO₂, a low-k film or any III–V compound but AlN. For Si–N bonds, ωB97M-V's barriers are 38 kJ/mol (40%) too low on average against six etch rates of silicon nitride, and they wrongly make it faster than silica in dilute HF. In our own tests, three new searches in place of the one, with an earlier and less thorough way of following them up, moved 102 barriers by 4 kJ/mol (6%) on average, 13 of them by over 10, and by at most 26. Converging and vibrating the structures again in a triple-zeta basis on every atom moved 21 smaller cases' barriers by 1.2 kJ/mol (1.4%) on average, and by at most 4. The forces leave out the grid's response. Adding it, on a finer grid, moved 34 structures' free energies by 0.3 kJ/mol on average (0.4% of a typical barrier), and by at most 3.", "separate_reactants": {"about": "The zero of every level is the cluster alone at 1 mol/L, and the etchant together with its waters at 1 mol/L, each in the continuum.", "cluster": {"centre": "Si2", "centre's_charge": 1.91, "centre's_neighbours": [{"atoms": "Si2–N1", "group": "NH₂, which leaves", "length_ang": 1.694, "bond_order": 0.83, "charge": -1.07, "hydrogen_bonds_accepted": 0}, {"atoms": "Si2–O3", "group": "OH", "length_ang": 1.649, "bond_order": 0.73, "charge": -0.92, "hydrogen_bonds_accepted": 0, "angle_from_the_leaving_atom": 118}, {"atoms": "Si2–O4", "group": "OH", "length_ang": 1.646, "bond_order": 0.74, "charge": -0.92, "hydrogen_bonds_accepted": 0, "angle_from_the_leaving_atom": 104}, {"atoms": "Si2–O5", "group": "OH", "length_ang": 1.644, "bond_order": 0.73, "charge": -0.92, "hydrogen_bonds_accepted": 0, "angle_from_the_leaving_atom": 111}], "highest_filled_eV": -10.012, "lowest_empty_eV": 0.642}, "etchant_with_its_waters": {"molecules": "HF + 6 H₂O", "highest_filled_eV": -11.589}}, "mechanism": "associative: the centre takes a new group, and the bond breaks afterwards", "lowest_path_found": [{"point": "the reactants' complex", "molecules": "SiH₆NO₃⁺ + F⁻ + 6 H₂O", "free_energy_at_25_C_kJ_per_mol": {"ωB97M-V": -11.7, "PBE0-D3(BJ)": -15.7, "r²SCAN-D4": -21.4, "LC-ωPBE-D3(BJ)": -9.5, "ωB97M-V in C-PCM": -8.6}, "energy_without_thermal_terms_by_ωB97M-V_kJ_per_mol": -88.6, "centre": "Si2", "centre's_charge": 1.93, "centre's_neighbours": [{"atoms": "Si2–N5", "group": "NH₃, which leaves", "length_ang": 1.83, "bond_order": 0.53, "charge": -0.82, "hydrogen_bonds_accepted": 0}, {"atoms": "Si2–O1", "group": "OH", "length_ang": 1.614, "bond_order": 0.81, "charge": -0.93, "hydrogen_bonds_accepted": 0, "angle_from_the_leaving_atom": 107}, {"atoms": "Si2–O3", "group": "OH", "length_ang": 1.614, "bond_order": 0.81, "charge": -0.94, "hydrogen_bonds_accepted": 0, "angle_from_the_leaving_atom": 107}, {"atoms": "Si2–O4", "group": "OH", "length_ang": 1.611, "bond_order": 0.81, "charge": -0.94, "hydrogen_bonds_accepted": 0, "angle_from_the_leaving_atom": 105}]}, {"point": "saddle 1", "what": "Between the two ends of its descents, Si2–F6 forms.", "unstable_mode_per_cm": "110i", "that_mode_mostly_changes": ["Si2–F6"], "free_energy_at_25_C_kJ_per_mol": {"ωB97M-V": 17.9, "PBE0-D3(BJ)": 20.4, "r²SCAN-D4": 9.8, "LC-ωPBE-D3(BJ)": 24.0, "ωB97M-V in C-PCM": 23.2}, "energy_without_thermal_terms_by_ωB97M-V_kJ_per_mol": -64.5, "centre": "Si2", "centre's_charge": 1.9, "centre's_neighbours": [{"atoms": "Si2–N5", "group": "NH₃, which leaves", "length_ang": 1.843, "bond_order": 0.53, "charge": -0.79, "hydrogen_bonds_accepted": 0}, {"atoms": "Si2–O1", "group": "OH", "length_ang": 1.631, "bond_order": 0.77, "charge": -0.9, "hydrogen_bonds_accepted": 1, "angle_from_the_leaving_atom": 98}, {"atoms": "Si2–O3", "group": "OH", "length_ang": 1.635, "bond_order": 0.77, "charge": -0.92, "hydrogen_bonds_accepted": 0, "angle_from_the_leaving_atom": 97}, {"atoms": "Si2–O4", "group": "OH", "length_ang": 1.612, "bond_order": 0.82, "charge": -0.94, "hydrogen_bonds_accepted": 0, "angle_from_the_leaving_atom": 99}, {"atoms": "Si2–F6", "group": "F", "length_ang": 2.481, "bond_order": 0.14, "charge": -0.69, "hydrogen_bonds_accepted": 2, "angle_from_the_leaving_atom": 171}]}, {"point": "intermediate 1", "what": "an adduct", "molecules": "SiH₆NO₃F + 6 H₂O", "free_energy_at_25_C_kJ_per_mol": {"ωB97M-V": -46.4, "PBE0-D3(BJ)": -38.2, "r²SCAN-D4": -47.2, "LC-ωPBE-D3(BJ)": -39.7, "ωB97M-V in C-PCM": -41.7}, "energy_without_thermal_terms_by_ωB97M-V_kJ_per_mol": -126.8, "centre": "Si2", "centre's_charge": 1.9, "centre's_neighbours": [{"atoms": "Si2–N5", "group": "NH₃, which leaves", "length_ang": 1.963, "bond_order": 0.42, "charge": -0.76, "hydrogen_bonds_accepted": 0}, {"atoms": "Si2–O1", "group": "OH", "length_ang": 1.669, "bond_order": 0.7, "charge": -0.91, "hydrogen_bonds_accepted": 1, "angle_from_the_leaving_atom": 87}, {"atoms": "Si2–O3", "group": "OH", "length_ang": 1.671, "bond_order": 0.71, "charge": -0.92, "hydrogen_bonds_accepted": 0, "angle_from_the_leaving_atom": 86}, {"atoms": "Si2–O4", "group": "OH", "length_ang": 1.667, "bond_order": 0.7, "charge": -0.9, "hydrogen_bonds_accepted": 1, "angle_from_the_leaving_atom": 88}, {"atoms": "Si2–F6", "group": "F", "length_ang": 1.708, "bond_order": 0.51, "charge": -0.65, "hydrogen_bonds_accepted": 0, "angle_from_the_leaving_atom": 179}]}, {"point": "saddle 2", "what": "Between the two ends of its descents, Si2–N5 breaks and H13 moves from O1 to N5.", "unstable_mode_per_cm": "44i", "that_mode_mostly_changes": ["Si2–N5"], "free_energy_at_25_C_kJ_per_mol": {"ωB97M-V": -26.7, "PBE0-D3(BJ)": -17.5, "r²SCAN-D4": -27.9, "LC-ωPBE-D3(BJ)": -15.1, "ωB97M-V in C-PCM": -22.1}, "energy_without_thermal_terms_by_ωB97M-V_kJ_per_mol": -99.7, "centre": "Si2", "centre's_charge": 1.95, "centre's_neighbours": [{"atoms": "Si2–N5", "group": "NH₃, which leaves", "length_ang": 2.53, "bond_order": 0.18, "charge": -0.82, "hydrogen_bonds_accepted": 0}, {"atoms": "Si2–O1", "group": "OH", "length_ang": 1.647, "bond_order": 0.74, "charge": -0.91, "hydrogen_bonds_accepted": 0, "angle_from_the_leaving_atom": 82}, {"atoms": "Si2–O3", "group": "OH", "length_ang": 1.637, "bond_order": 0.74, "charge": -0.92, "hydrogen_bonds_accepted": 1, "angle_from_the_leaving_atom": 83}, {"atoms": "Si2–O4", "group": "OH", "length_ang": 1.632, "bond_order": 0.77, "charge": -0.93, "hydrogen_bonds_accepted": 0, "angle_from_the_leaving_atom": 83}, {"atoms": "Si2–F6", "group": "F", "length_ang": 1.646, "bond_order": 0.56, "charge": -0.62, "hydrogen_bonds_accepted": 0, "angle_from_the_leaving_atom": 177}]}, {"point": "the products' complex", "molecules": "SiH₂O₃F⁻ + NH₄⁺ + 6 H₂O", "free_energy_at_25_C_kJ_per_mol": {"ωB97M-V": -49.0, "PBE0-D3(BJ)": -51.3, "r²SCAN-D4": -59.2, "LC-ωPBE-D3(BJ)": -40.2, "ωB97M-V in C-PCM": -49.7}, "energy_without_thermal_terms_by_ωB97M-V_kJ_per_mol": -131.9, "centre": "Si2", "centre's_charge": 1.92, "centre's_neighbours": [{"atoms": "Si2–N5", "group": "NH₄, which leaves", "length_ang": 3.77, "bond_order": 0, "charge": -0.63, "hydrogen_bonds_accepted": 0}, {"atoms": "Si2–O1", "group": "O", "length_ang": 1.578, "bond_order": 0.99, "charge": -1.1, "hydrogen_bonds_accepted": 2}, {"atoms": "Si2–O3", "group": "OH", "length_ang": 1.651, "bond_order": 0.71, "charge": -0.93, "hydrogen_bonds_accepted": 1}, {"atoms": "Si2–O4", "group": "OH", "length_ang": 1.644, "bond_order": 0.73, "charge": -0.95, "hydrogen_bonds_accepted": 0}, {"atoms": "Si2–F6", "group": "F", "length_ang": 1.631, "bond_order": 0.58, "charge": -0.61, "hydrogen_bonds_accepted": 0}]}], "barrier": {"at_25_C_kJ_per_mol": {"ωB97M-V": 29.6, "PBE0-D3(BJ)": 36.1, "r²SCAN-D4": 31.2, "LC-ωPBE-D3(BJ)": 33.5, "ωB97M-V in C-PCM": 31.8}, "range_over_the_methods_kJ_per_mol": 6.5, "that_range_as_percent_of_ωB97M-V's_barrier": 22, "by_ωB97M-V_it_runs": "from the reactants' complex to saddle 1", "its_parts_by_ωB97M-V_kJ_per_mol": {"energy_in_a_vacuum": 36.2, "the_continuum": -12.1, "zero_point_energy": 2.2, "thermal_enthalpy": -2.6, "minus_T_times_entropy": 5.8}, "the_same_rise_by_the_structures'_B3LYP-D4_kJ_per_mol": 39.8}, "rates": [{"celsius": 25, "barrier_by_ωB97M-V_kJ_per_mol": 29.6, "log10_of_the_rate_per_second_with_1_mol_per_L_of_etchant": {"ωB97M-V": 7.6, "PBE0-D3(BJ)": 6.5, "r²SCAN-D4": 7.3, "LC-ωPBE-D3(BJ)": 6.9, "ωB97M-V in C-PCM": 7.2}, "log10_of_the_dilute_rate_constant_from_the_separate_reactants_by_ωB97M-V_L_per_mol_s": 9.7}, {"celsius": 80, "barrier_by_ωB97M-V_kJ_per_mol": 30.4, "log10_of_the_rate_per_second_with_1_mol_per_L_of_etchant": {"ωB97M-V": 8.4, "PBE0-D3(BJ)": 7.4, "r²SCAN-D4": 8.1, "LC-ωPBE-D3(BJ)": 7.6, "ωB97M-V in C-PCM": 7.8}}], "net_reaction": {"about": "That bond's reaction with the neutral reagent, between separate molecules in the continuum with no explicit water, each at 1 mol/L but for water, which is pure. Against eight measured equilibria, ωB97M-V's net reactions are 28 kJ/mol (109%) too favourable for the four in which HF replaces a borate's OH, and 6 (47%) off on average for the rest. Against the NBS tables (Wagman et al., J. Phys. Chem. Ref. Data 11, Suppl. 2, 1982), ωB97M-V in SMD hydrates a lone HF 14 kJ/mol (43%) too weakly, and a water 4 kJ/mol (16%) too strongly, which by itself makes the side with HF too high.", "smiles": "F + N[Si](O)(O)O >> N + O[Si](O)(O)F", "free_energy_at_25_C_kJ_per_mol": {"ωB97M-V": -78.5, "PBE0-D3(BJ)": -75.1, "r²SCAN-D4": -83.5, "LC-ωPBE-D3(BJ)": -74.2, "CCSD(T)": -80.0, "ωB97M-V in C-PCM": -81.8}, "energy_without_thermal_terms_by_ωB97M-V_kJ_per_mol": -76.3}, "starts_in_the_search": 10073, "series": ["Si–NH₂, with NH₂ or OH on the centre, in which what changes is the number of OH groups on the centre", "Si(OH)₃ bound to N, in which what changes is the group that leaves", "M(OH)₃–NH₂, in which what changes is the element M", "Si(OH)₃–NH₂ with each etchant"], "structures_ang": {"the separate cluster": ["N -0.417 1.092 0.897", "Si 0.075 -0.104 -0.197", "O 1.586 -0.743 -0.027", "O -1.065 -1.280 -0.042", "O 0.206 0.508 -1.717", "H -0.840 0.843 1.788", "H 0.068 1.985 0.951", "H 1.810 -1.150 0.822", "H -0.874 -2.156 -0.409", "H -0.549 1.004 -2.066"], "the reactants' complex": ["O 2.479 1.283 -1.397", "Si 1.312 1.127 -0.293", "O 1.511 2.266 0.832", "O -0.147 1.019 -0.969", "N 1.567 -0.481 0.542", "F -2.123 -0.018 0.244", "O 0.952 -2.322 -1.539", "O -1.730 -2.207 -1.180", "O -2.706 2.385 1.212", "O 2.284 -0.630 -3.241", "O -0.371 2.186 2.687", "O -0.646 -0.582 2.335", "H 2.457 0.630 -2.156", "H 0.816 2.314 1.560", "H -0.942 0.627 -0.489", "H 1.456 -1.269 -0.137", "H 2.495 -0.564 0.973", "H -1.933 -1.391 -0.654", "H 0.857 -0.636 1.295", "H -0.040 -2.311 -1.461", "H 1.210 -3.256 -1.522", "H -2.237 -2.112 -2.000", "H -3.518 2.358 1.740", "H -2.599 1.472 0.847", "H 1.758 -1.301 -2.740", "H 1.730 -0.384 -3.999", "H -0.420 1.212 2.810", "H -1.218 2.386 2.219", "H -0.940 -1.336 2.867", "H -1.315 -0.467 1.610"], "saddle 1": ["O 0.329 -0.691 -1.377", "Si 1.525 0.173 -0.684", "O 3.040 -0.441 -0.717", "O 1.126 1.159 0.527", "N 1.744 1.422 -2.021", "F 1.556 -1.649 0.999", "O -0.603 0.611 2.423", "O -0.681 2.898 -2.176", "O -2.122 0.606 -1.496", "O 1.087 -1.270 3.500", "O -2.537 -0.691 0.925", "O -0.661 -2.643 0.137", "H -0.049 -1.488 -0.900", "H 3.113 -1.156 -0.057", "H 0.467 0.913 1.248", "H 1.938 0.997 -2.935", "H 2.521 2.066 -1.830", "H 0.883 2.011 -2.126", "H -1.340 0.137 1.973", "H -0.116 -0.081 2.933", "H -0.727 3.554 -1.463", "H -1.307 2.186 -1.908", "H 0.156 -2.399 0.648", "H -2.692 0.311 -2.224", "H 1.320 -1.475 2.548", "H -1.283 0.101 -1.599", "H -3.460 -0.781 1.204", "H -2.554 -0.197 0.071", "H -1.380 -2.096 0.519", "H 0.709 -2.087 3.855"], "intermediate 1": ["O 0.927 -1.600 -0.308", "Si 1.681 -0.310 0.436", "O 3.347 -0.266 0.565", "O 0.787 1.051 0.787", "N 1.949 0.433 -1.361", "F 1.492 -0.965 2.002", "O -1.184 0.820 2.645", "O -0.091 3.173 -0.631", "O -1.493 -0.837 -1.484", "O -0.882 1.575 -2.690", "O -2.414 -1.053 1.047", "O -0.668 -3.201 1.283", "H 0.487 -2.240 0.300", "H 3.683 -0.591 1.413", "H 0.179 0.980 1.566", "H 2.427 1.339 -1.336", "H 1.067 0.580 -1.861", "H 2.522 -0.184 -1.944", "H -1.686 0.141 2.131", "H -0.947 0.382 3.476", "H 0.286 2.428 -0.096", "H 0.667 3.735 -0.854", "H -1.022 -3.960 0.795", "H -1.335 0.040 -1.907", "H -1.581 1.986 -3.220", "H -0.601 -1.135 -1.195", "H -3.377 -1.154 1.082", "H -2.188 -0.881 0.093", "H -1.388 -2.528 1.263", "H -0.643 2.242 -1.997"], "saddle 2": ["O -2.829 -0.901 2.204", "Si -2.720 -0.090 0.775", "O -2.000 1.380 0.754", "O -2.711 -0.941 -0.617", "N -0.328 -0.901 0.927", "F -4.295 0.384 0.736", "O 1.662 -2.323 -1.641", "O 0.214 1.925 2.152", "O 3.143 -0.775 0.052", "O -0.246 1.719 -1.508", "O -0.545 -0.834 -2.287", "O 2.012 1.677 0.096", "H -2.032 -1.355 2.506", "H -1.189 1.551 1.308", "H -1.897 -0.990 -1.173", "H -0.238 -1.910 0.784", "H 0.147 -0.681 1.805", "H 0.218 -0.455 0.189", "H 1.328 -3.099 -1.167", "H 0.854 -1.807 -1.886", "H 0.214 2.838 2.477", "H 0.927 1.890 1.468", "H 4.048 -0.779 -0.295", "H 2.625 -1.352 -0.567", "H 0.596 1.740 -0.996", "H -0.939 1.705 -0.817", "H -0.382 0.133 -2.102", "H -0.815 -0.886 -3.216", "H 2.704 2.344 -0.031", "H 2.473 0.795 0.070"], "the products' complex": ["O -1.403 -1.591 0.660", "Si -2.447 -0.490 0.223", "O -1.957 1.068 0.469", "O -2.977 -0.574 -1.331", "N 0.643 -1.126 2.287", "F -3.845 -0.638 1.051", "O 0.418 -2.129 -1.249", "O 0.125 1.700 2.100", "O 2.480 -0.996 0.039", "O -0.281 2.000 -1.614", "O -0.786 -0.270 -2.988", "O 1.933 1.661 0.044", "H -0.215 -1.358 1.680", "H -1.262 1.264 1.147", "H -2.277 -0.507 -2.023", "H 0.713 -1.751 3.095", "H 0.552 -0.145 2.595", "H 1.489 -1.204 1.696", "H -0.273 -1.985 -0.541", "H 0.114 -1.558 -1.985", "H 0.081 2.529 2.599", "H 0.832 1.823 1.420", "H 3.331 -1.364 -0.242", "H 1.782 -1.442 -0.521", "H 0.565 1.922 -1.118", "H -0.959 1.786 -0.937", "H -0.517 0.611 -2.610", "H -0.827 -0.157 -3.949", "H 2.732 2.205 -0.006", "H 2.236 0.716 0.009"]}, "run_times": ["search by a learned potential (OrbMol-v2) plus a model of solvation (30 atoms): 887 s on 32 vCPUs (AMD EPYC).", "convergence of saddles, with the descents to their ends, by B3LYP-D4 in C-PCM water, in PySCF, 2 runs (30 atoms): 514 to 1,155 s each on 8 vCPUs (AMD EPYC, Intel Xeon).", "relaxation of the lowest candidates by B3LYP-D4 in C-PCM water, in PySCF, 3 runs (30 atoms): 335 to 592 s each on 8 vCPUs (AMD EPYC, Intel Xeon).", "vibrations by B3LYP-D4 in C-PCM water, in PySCF, 5 runs (30 atoms): 455 to 754 s each on 32 vCPUs (AMD EPYC).", "search by a learned potential (OrbMol-v2) plus a model of solvation, 4 runs (2 to 10 atoms): 11 to 237 s each on 4 vCPUs (AMD EPYC).", "relaxation of the lowest candidates by B3LYP-D4 in C-PCM water, in PySCF, 5 runs (2 to 20 atoms): 12 to 271 s each on 4 vCPUs (AMD EPYC, Intel Xeon).", "vibrations by B3LYP-D4 in C-PCM water, in PySCF, 4 runs (2 to 10 atoms): 7 to 106 s each on 4 vCPUs (AMD EPYC).", "search by a learned potential (OrbMol-v2) plus a model of solvation (20 atoms): 680 s on 16 vCPUs (Intel Xeon).", "vibrations by B3LYP-D4 in C-PCM water, in PySCF (20 atoms): 299 s on 16 vCPUs (Intel Xeon).", "def2-TZVPD single points in PySCF, in four functionals in SMD water, and in ωB97M-V also in C-PCM and a vacuum, 10 runs (2 to 30 atoms): 11 to 1,397 s each on 4 vCPUs (AMD EPYC, Intel Xeon)."]}